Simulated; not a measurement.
{"formula": "PaHI2", "space_group": "R3m", "property": "magnetic ground state among collinear orders", "method": {"name": "r²SCAN+rVV10", "program": "dft", "known_error": "On compounds of Ce, Yb and the actinides in our tests, it told rightly whether a magnet has a net moment or is an antiferromagnet in 29 of 41, and gave moments to 30 of 43 that have no magnetic order. Its competing phases and elements may have used any of our builds. Put on one zero, their energies agreed within 0.13 meV per atom in nine of ten, but about one magnetic run in fifty ended in another state."}, "notes": ["The moments are spins alone, and a site's is that within a sphere whose radius is about 0.4 of its atom's shortest bond.", "The values with spin–orbit coupling rest on a further run, with no atom moved and the spins started along c. All the others leave it out.", "The polarisation is averaged over about 0.1 eV.", "Few compounds of Pa have been made, so a missing competing phase is likelier than usual.", "A partly filled 5f shell has several states in r²SCAN, and a calculation can end in one that is up to 0.1 eV per atom above the lowest, with another gap and another ranking of the magnetic orders. In our tests, r²SCAN's volumes for metals with moments on uranium, plutonium or americium ran from 6% too small to 15% too large.", "Without a U, r²SCAN+rVV10 can turn an insulating oxide or halide with moments into a metal.", "r²SCAN+rVV10 can give a metal moments that are too large, or that the real one lacks, and can choose the wrong order."], "caution": "Some of these results are doubtful; see the notes after them.", "values": {"magnetic_order": "ferromagnetic", "kind_of_order_is_decided_in_this_method": false, "net_moment_μB_per_formula_unit": 2.0, "magnetisation_T": 0.21, "site_moments_μB": {"Pa": 1.19}, "spin_polarisation_at_fermi_level_percent": 100, "whole_band_gap_of_the_insulating_spin_eV": 3.56, "with_spin_orbit": {"sizes_of_spin_moments_μB": {"Pa": 1.11}, "net_spin_moment_μB_per_formula_unit": 1.94}, "without_it_on_the_same_k_points": {"sizes_of_spin_moments_μB": {"Pa": 1.19}, "net_spin_moment_μB_per_formula_unit": 2.0}, "list_of_orders": [{"order": "spins opposed in none of the Pa–Pa pairs at 3.98 Å and all at 8.28 Å", "energy_meV_per_magnetic_atom": -0.2}, {"order": "spins opposed in none of the Pa–Pa pairs at 3.98 Å and half at 8.28 Å", "energy_meV_per_magnetic_atom": -0.1}, {"order": "parallel spins", "energy_meV_per_magnetic_atom": 0}, {"order": "spins opposed in 1/3 of the Pa–Pa pairs at 3.98 Å and 5/6 at 8.28 Å", "energy_meV_per_magnetic_atom": 96}]}, "structure": {"cell": {"a": 3.985, "c": 23.848}, "sites": [["Pa", "3a", 0, 0, 0], ["H", "3a", 0, 0, 0.3333], ["I", "3a", 0, 0, 0.5729], ["I", "3a", 0, 0, 0.7604]], "relaxed_in": "r²SCAN+rVV10", "starting_structure": "a calculated one from the Alexandria database"}, "ground_state": {"method": "r²SCAN+rVV10", "program": "dft", "energy_above_hull_meV_per_atom": 0}, "notes_on_the_results": {"notes": ["By their coarse meshes of k-points, the list's energies can be several meV off.", "The moments on protactinium are the spins alone, without the orbital moment, which opposes the spin and is usually as large or larger. The real moments on protactinium, and their order, may be quite different, and in many such metals they vanish.", "The magnetic order is undecided, since the lowest states are too close to rank with confidence. One of them has opposed spins and no net moment, and the values are for another.", "No state is clearly lower than this one, of those found from eight collinear starts. The list's distances and energies, per Pa, are from rougher runs with fewer k-points, on the structure relaxed from parallel spins. With the two compared states relaxed and with the full k-points, the best other state lies 0.2 meV per Pa lower. That is so slight that parallel spins are shown by convention. The list leaves out further states, from +162 up.", "It is a half-metal, with its gap in the minority spin. DFT can miss strong correlation in the 5f bands of protactinium, so the real states at the Fermi level may be quite different."]}}